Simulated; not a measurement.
{"formula": "Fe3F8·2H2O", "space_group": "P-1", "property": "infrared spectrum", "method": {"name": "r²SCAN+U (U = 2.5 eV on Fe), from the harmonic vibrations at Γ and the Born charges, with those charges from Berry phases, and with the electronic permittivity in HSE06", "program": "dft", "known_error": "In our tests of r²SCAN on 200 measured infrared and Raman lines of 41 crystals, half of the frequencies were within 1.6% and nine in ten within 7%, soft ones worst, but no intensity was compared with a measurement; none of those tests was on a magnet."}, "notes": ["In our tests HSE06's electronic permittivity was 5% below the measured one in MnO, and 7 to 25% below PBEsol+U's in four oxides.", "By symmetry, the optical modes are 21Ag, seen in Raman spectra alone; and 27Au, seen in infrared spectra alone.", "Only a few kinds of bond are examined in naming a mode's motion, so it may also stretch others.", "The lines are at their harmonic, transverse frequencies. Stability away from Γ wasn't calculated. Intensities are areas, averaged over directions and for a mole of the formula as it's written. A relative one has the largest as 100, and is null where symmetry forbids the line. Only the main shares of the kinetic energy are given.", "Harmonic stretches of bonds to H lie several per cent above the real ones.", "The remaining notes are on the crystal's structure and ground state.", "The crystal's structure is within 0.1 Å of space group C2/m.", "In our tests on five chlorides and bromides, the gap in r²SCAN with a U was up to 1.5 eV too narrow. We have tested no fluoride, whose gap may be several eV too narrow.", "r²SCAN+U can choose the wrong magnetic order, or give one to a crystal that really has none.", "With a U, an order of the d orbitals can distort a crystal far more than it really does."], "caution": "The crystal's structure or ground state is in some doubt; see the notes after the results.", "structure": {"cell": {"a": 5.297, "b": 5.3, "c": 7.389, "alpha": 71.39, "beta": 71.06, "gamma": 89.12}, "sites": [["Fe", "1a", 0, 0, 0], ["Fe", "1e", 0.5, 0.5, 0], ["Fe", "1f", 0.5, 0, 0.5], ["O", "2i", 0.2507, 0.7531, 0.4428], ["H", "2i", 0.1084, 0.8192, 0.3895], ["H", "2i", 0.3149, 0.6068, 0.3929], ["F", "2i", 0.1636, 0.0643, 0.7126], ["F", "2i", 0.1728, 0.6738, 0.0612], ["F", "2i", 0.3035, 0.1938, 0.0023], ["F", "2i", 0.4347, 0.3437, 0.2873]], "relaxed_in": "r²SCAN+U (U = 2.5 eV on Fe)", "starting_structure": "a measured one from the Crystallography Open Database"}, "values": {"infrared_active_lines": 27, "strongest_line_cm-1": 3647, "its_intensity_km_per_mol": 1787, "total_intensity_km_per_mol": 8439, "highest_polar_longitudinal_frequency_cm-1": 3674, "lines": [{"frequency_cm-1": 69, "symmetry": "Ag", "relative_intensity": null, "raman_active": true, "kinetic_energy": "F 91%"}, {"frequency_cm-1": 86, "symmetry": "Au", "relative_intensity": 0, "raman_active": false, "kinetic_energy": "Fe 51%, O 26%, F 19%"}, {"frequency_cm-1": 112, "symmetry": "Au", "relative_intensity": 0, "raman_active": false, "kinetic_energy": "Fe 60%, F 25%"}, {"frequency_cm-1": 121, "symmetry": "Ag", "relative_intensity": null, "raman_active": true, "kinetic_energy": "F 49%, O 47%"}, {"frequency_cm-1": 132, "symmetry": "Ag", "relative_intensity": null, "raman_active": true, "kinetic_energy": "F 73%, O 26%"}, {"frequency_cm-1": 132, "symmetry": "Au", "relative_intensity": 0, "raman_active": false, "kinetic_energy": "F 74%, Fe 21%"}, {"frequency_cm-1": 144, "symmetry": "Au", "relative_intensity": 0, "raman_active": false, "kinetic_energy": "O 61%, F 24%", "motion": "shifts H₂O groups"}, {"frequency_cm-1": 159, "symmetry": "Au", "relative_intensity": 6, "raman_active": false, "kinetic_energy": "F 45%, Fe 45%"}, {"frequency_cm-1": 160, "symmetry": "Ag", "relative_intensity": null, "raman_active": true, "kinetic_energy": "F 81%, O 18%"}, {"frequency_cm-1": 164, "symmetry": "Ag", "relative_intensity": null, "raman_active": true, "kinetic_energy": "O 56%, F 35%", "motion": "shifts H₂O groups"}, {"frequency_cm-1": 169, "symmetry": "Au", "relative_intensity": 3, "raman_active": false, "kinetic_energy": "F 58%, Fe 33%"}, {"frequency_cm-1": 171, "symmetry": "Au", "relative_intensity": 3, "raman_active": false, "kinetic_energy": "F 80%, Fe 17%"}, {"frequency_cm-1": 190, "symmetry": "Au", "relative_intensity": 4, "raman_active": false, "kinetic_energy": "F 76%, Fe 21%"}, {"frequency_cm-1": 193, "symmetry": "Ag", "relative_intensity": null, "raman_active": true, "kinetic_energy": "F 83%, O 15%"}, {"frequency_cm-1": 204, "symmetry": "Ag", "relative_intensity": null, "raman_active": true, "kinetic_energy": "F 90%"}, {"frequency_cm-1": 204, "symmetry": "Au", "relative_intensity": 9, "raman_active": false, "kinetic_energy": "F 70%, Fe 24%"}, {"frequency_cm-1": 205, "symmetry": "Au", "relative_intensity": 14, "raman_active": false, "kinetic_energy": "F 68%, Fe 27%"}, {"frequency_cm-1": 232, "symmetry": "Au", "relative_intensity": 16, "raman_active": false, "kinetic_energy": "O 43%, F 37%"}, {"frequency_cm-1": 255, "symmetry": "Ag", "relative_intensity": null, "raman_active": true, "kinetic_energy": "F 93%"}, {"frequency_cm-1": 256, "symmetry": "Au", "relative_intensity": 9, "raman_active": false, "kinetic_energy": "F 86%"}, {"frequency_cm-1": 271, "symmetry": "Ag", "relative_intensity": null, "raman_active": true, "kinetic_energy": "F 83%"}, {"frequency_cm-1": 296, "symmetry": "Au", "relative_intensity": 7, "raman_active": false, "kinetic_energy": "Fe 64%, F 32%", "motion": "stretches Fe–F"}, {"frequency_cm-1": 300, "symmetry": "Ag", "relative_intensity": null, "raman_active": true, "kinetic_energy": "F 98%"}, {"frequency_cm-1": 315, "symmetry": "Au", "relative_intensity": 4, "raman_active": false, "kinetic_energy": "Fe 68%, F 27%", "motion": "stretches Fe–F"}, {"frequency_cm-1": 356, "symmetry": "Ag", "relative_intensity": null, "raman_active": true, "kinetic_energy": "O 49%, F 44%", "motion": "shifts H₂O groups"}, {"frequency_cm-1": 366, "symmetry": "Au", "relative_intensity": 3, "raman_active": false, "kinetic_energy": "Fe 87%", "motion": "stretches Fe–F"}, {"frequency_cm-1": 367, "symmetry": "Ag", "relative_intensity": null, "raman_active": true, "kinetic_energy": "F 79%, O 18%", "motion": "stretches Fe–F"}, {"frequency_cm-1": 376, "symmetry": "Au", "relative_intensity": 13, "raman_active": false, "kinetic_energy": "Fe 67%, F 15%"}, {"frequency_cm-1": 394, "symmetry": "Au", "relative_intensity": 1, "raman_active": false, "kinetic_energy": "O 51%, Fe 39%", "motion": "shifts H₂O groups"}, {"frequency_cm-1": 439, "symmetry": "Ag", "relative_intensity": null, "raman_active": true, "kinetic_energy": "F 100%", "motion": "stretches Fe–F"}, {"frequency_cm-1": 471, "symmetry": "Au", "relative_intensity": 52, "raman_active": false, "kinetic_energy": "F 70%, Fe 28%", "motion": "stretches Fe–F"}, {"frequency_cm-1": 475, "symmetry": "Ag", "relative_intensity": null, "raman_active": true, "kinetic_energy": "F 89%", "motion": "stretches Fe–F"}, {"frequency_cm-1": 478, "symmetry": "Au", "relative_intensity": 22, "raman_active": false, "kinetic_energy": "F 69%, Fe 26%", "motion": "stretches Fe–F"}, {"frequency_cm-1": 490, "symmetry": "Ag", "relative_intensity": null, "raman_active": true, "kinetic_energy": "H 95%", "motion": "turns H₂O groups"}, {"frequency_cm-1": 501, "symmetry": "Au", "relative_intensity": 35, "raman_active": false, "kinetic_energy": "F 84%", "motion": "stretches Fe–F"}, {"frequency_cm-1": 518, "symmetry": "Au", "relative_intensity": 51, "raman_active": false, "kinetic_energy": "F 83%", "motion": "stretches Fe–F"}, {"frequency_cm-1": 531, "symmetry": "Au", "relative_intensity": 13, "raman_active": false, "kinetic_energy": "H 83%", "motion": "turns H₂O groups"}, {"frequency_cm-1": 542, "symmetry": "Au", "relative_intensity": 18, "raman_active": false, "kinetic_energy": "H 85%", "motion": "turns H₂O groups"}, {"frequency_cm-1": 610, "symmetry": "Ag", "relative_intensity": null, "raman_active": true, "kinetic_energy": "F 96%", "motion": "stretches Fe–F"}, {"frequency_cm-1": 635, "symmetry": "Ag", "relative_intensity": null, "raman_active": true, "kinetic_energy": "H 87%", "motion": "turns H₂O groups"}, {"frequency_cm-1": 673, "symmetry": "Ag", "relative_intensity": null, "raman_active": true, "kinetic_energy": "H 92%", "motion": "turns H₂O groups"}, {"frequency_cm-1": 703, "symmetry": "Au", "relative_intensity": 2, "raman_active": false, "kinetic_energy": "H 90%", "motion": "turns H₂O groups"}, {"frequency_cm-1": 1648, "symmetry": "Au", "relative_intensity": 12, "raman_active": false, "kinetic_energy": "H 93%", "motion": "bends H₂O groups"}, {"frequency_cm-1": 1685, "symmetry": "Ag", "relative_intensity": null, "raman_active": true, "kinetic_energy": "H 93%", "motion": "bends H₂O groups"}, {"frequency_cm-1": 3582, "symmetry": "Ag", "relative_intensity": null, "raman_active": true, "kinetic_energy": "H 96%", "motion": "stretches O–H symmetrically"}, {"frequency_cm-1": 3587, "symmetry": "Au", "relative_intensity": 72, "raman_active": false, "kinetic_energy": "H 96%", "motion": "stretches O–H symmetrically"}, {"frequency_cm-1": 3642, "symmetry": "Ag", "relative_intensity": null, "raman_active": true, "kinetic_energy": "H 93%", "motion": "stretches O–H antisymmetrically"}, {"frequency_cm-1": 3647, "symmetry": "Au", "relative_intensity": 100, "raman_active": false, "kinetic_energy": "H 93%", "motion": "stretches O–H antisymmetrically"}]}, "ground_state": {"method": "r²SCAN+U", "program": "dft", "energy_above_hull_meV_per_atom": 0, "magnetic_order": "ferrimagnetic", "kind_of_order_is_decided_in_this_method": false}, "notes_on_the_results": {"notes": ["The Born charges, as means over directions and each element's atoms, are 3.20 for Fe, −0.93 for O, 0.53 for H and −1.23 for F. A line's dipole needn't follow from the mean Born charges, since their principal values run from 2.06 to 3.88 for Fe, from 0.28 to 0.89 for H and from −2.45 to −0.63 for F.", "The remaining notes are on the crystal's structure and ground state.", "The crystal's relaxation began in space group C2/m with 17 atoms in the primitive cell, and didn't keep that symmetry.", "The magnetic order is undecided, since the lowest states are too close to rank with confidence."]}, "run_times": {"this_property": ["r²SCAN+U finite-difference Γ-point phonons with their ground state (17 atoms, 245 k-points, spin-polarised): 20 min on 16 vCPUs (AMD EPYC).", "r²SCAN+U single point with Berry-phase polarisation, 52 runs (17 atoms, 245 k-points, spin-polarised): 26 to 58 s each on 16 vCPUs (AMD EPYC), summing to 37 min.", "HSE06 single point (17 atoms, 48 k-points, spin-polarised): 5.4 min on 16 vCPUs (AMD EPYC).", "HSE06 DFPT permittivity and Born charges with their ground state (17 atoms, 48 k-points, further k-points of its own for the field's response, spin-polarised): 7.6 min on 32 vCPUs (AMD EPYC).", "Together these used 21 vCPU-hours."]}}